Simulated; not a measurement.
{"formula": "CaZn2Sb2", "space_group": "P-3m1", "property": "point defect", "of": {"defect": "interstitial H"}, "method": {"name": "DD-RSH-CAM supercell at one k-point, with the atoms held where r²SCAN+rVV10 left them after a search in PBEsol, and corrected for its size", "program": "Our DFT code for the hybrid's energies, with VASP 6.6.1 for the search and the defect's orbitals, our DFT code for the band gap and the permittivities, and pydefect 0.10.1 for the correction", "known_error": "Hydrogen's levels were 0.13 eV from measured ones on average in eight semiconductors. Those checks against measurement, and any on this hybrid's levels in the notes, took its energies from VASP, and weren't repeated with our DFT code's, which are used here."}, "notes": ["Those differ slightly, which adds to the error of any difference between the runs, and can by itself fail a check.", "Only its likeliest places were calculated, so a lower one may have been missed. Only the nearest neighbours are listed, so longer bonds may be left out.", "The remaining notes are on the crystal's structure and ground state.", "With spin–orbit coupling a gap in r²SCAN+rVV10 is usually too narrow, so it needn't be nearer the real one than the gap without."], "caution": "Some of these results are doubtful; see the notes after them.", "structure": {"cell": {"a": 4.42, "c": 7.413}, "sites": [["Ca", "1a", 0, 0, 0], ["Zn", "2d", "1/3", "2/3", 0.3684], ["Sb", "2d", "1/3", "2/3", 0.7422]], "relaxed_in": "r²SCAN+rVV10", "starting_structure": "a measured one from the Crystallography Open Database"}, "values": {"host_band_gap_eV": 0.58, "stable_charges": [1, -1], "further_charges_may_be_stable": true, "transition_levels": [{"charges": "+1/-1", "above_valence_band_eV": 0.1, "below_conduction_band_eV": 0.48}]}, "ground_state": {"method": "r²SCAN+rVV10", "program": "our DFT code", "energy_above_hull_meV_per_atom": 0, "magnetic_order": "none"}, "notes_on_the_results": {"notes": ["Charges from +1 to −1 were calculated, in a supercell of 50 atoms whose images lie 10.7 Å apart. There, at one mean-value k-point, away from Γ, VASP relaxed ten defect structures with PBEsol, and then, with r²SCAN+rVV10, the best at each charge that the defect held. A relaxation stops, often at its first step in the second functional, once it is predicted to gain under 4 meV more in the first or 8 meV in the second, and that gain is counted. One that runs out of steps may have up to 50 meV left. The size correction (after Kumagai and Oba) uses a static permittivity of 19 to 22 by axis, from our DFT code's perturbation theory with r²SCAN. That functional gives this crystal a direct gap of only 0.16 eV, so the permittivity is a rough one, from a coarse k-mesh that avoids the points of high symmetry.", "VASP then ran DD-RSH-CAM on two of the defect's structures and on the perfect cell, with the atoms held. Those are the states that were stable in r²SCAN or might become so, and the hybrid hasn't tested any other charge. The valence-band top is the perfect cell's highest level, moved by r²SCAN's step from its k-point to the true top, and the gap of 0.6 eV is DD-RSH-CAM's by our DFT code. Spin–orbit coupling is left out, and may narrow that gap by up to a few tenths of an eV. DD-RSH-CAM's share of exact exchange falls from 100% at short range to 7% at long range, which is the inverse of the crystal's electronic permittivity, and is half way between at 0.4 Å. Our DFT code then ran each of VASP's DD-RSH-CAM supercells again, with its own PAW files, starting from VASP's spins, and sought no other spin. The hybrid's energies and forces, the potentials for its size corrections and the perfect cell's levels are all our DFT code's. VASP's runs give only the shapes and heights of the defect's orbitals, which decide whether a state counts, and the atoms' shares of the spin.", "As the Fermi level rises through the gap, the defect's charge goes from +1 to −1. (+1/−1) lies 0.10 eV above the valence-band top and 0.48 eV below the conduction-band bottom. It takes more than one electron at once, but there the charge 0 lies 0.09 eV higher by a hydrogen-like estimate, so near that a negative U isn't shown.", "Counting from the valence-band top, the study from r²SCAN+rVV10's energies, in HSE06's gap of 0.5 eV, has (+1/−1) at 0.03 eV. That puts (+1/−1) 0.48 eV below HSE06's conduction-band bottom.", "At a charge of +1, it has 1 Sb at 1.81 Å, and one Zn atom has moved 0.8 Å away from it. At a charge of −1, it has 1 Zn at 1.83 Å and 3 Ca at 2.30 to 2.33 Å.", "The level (+1/−1) lies so near the valence-band top that the charge +1 may not be stable.", "The remaining notes are on the crystal's structure and ground state.", "In r²SCAN+rVV10, a gap as narrow as this crystal's is often half the real one, or less."]}, "run_times": {"this_property": ["Our DFT code, r²SCAN DFPT permittivity and Born charges with their ground state (5 atoms, 375 k-points, 1,458-point k-mesh for the density and further k-points of its own for the field's response): 40 s on 16 vCPUs (AMD EPYC).", "Our DFT code, RPA@r²SCAN dielectric matrix at one q-point with its ground state (5 atoms, 9 k-points, 1,126 empty bands, 150 eV screening cutoff): 12 s on 16 vCPUs (AMD EPYC).", "Our DFT code, DD-RSH-CAM single point (5 atoms, 144 k-points): 25 s on 16 vCPUs (AMD EPYC).", "Our DFT code, DD-RSH-CAM's screened stand-in single point with band energies (5 atoms, 144 k-points, bands at 4 k-points): 43 s on 16 vCPUs (AMD EPYC).", "Our DFT code, r²SCAN single point, 2 runs (5 atoms): 6 s (75 k-points) and 7 s (375 k-points) on 4 vCPUs (AMD EPYC).", "Our DFT code, r²SCAN single point with band energies, 3 runs (5 atoms, 240 k-points): from 7 s (bands at 3 k-points) to 18 s (bands at 139 k-points) on 4 vCPUs, summing to 33 s.", "Our DFT code, HSE06 single point (5 atoms, 144 k-points): 20 s on 16 vCPUs (AMD EPYC).", "Our DFT code, HSE06 single point with band energies (5 atoms, 144 k-points, bands at 4 k-points): 43 s on 16 vCPUs (AMD EPYC).", "Our DFT code, r²SCAN single point with band energies (5 atoms, 196 k-points, bands at 4 k-points): 7 s on 4 vCPUs (AMD EPYC).", "Our DFT code, r²SCAN DFPT permittivity and Born charges with their ground state (5 atoms, 75 k-points): 2.3 min on 4 vCPUs (AMD EPYC).", "Our DFT code, r²SCAN DFPT Γ-point phonons with their ground state (5 atoms, 75 k-points): 4.5 min on 4 vCPUs (AMD EPYC).", "pydefect, finite-size charge corrections, 14 runs: 2 to 3 s each on 4 vCPUs, summing to 31 s.", "Our DFT code, DD-RSH-CAM single point of a supercell, 3 runs (1 k-point): from 8.8 min (51 atoms) to 12 min (50 atoms) on 4 vCPUs (Intel Xeon), summing to 30 min.", "Its runs, timed or not, include those on the perfect crystal, and the semilocal search for the defect's structures."]}}